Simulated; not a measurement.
{"formula": "AcFeN3", "space_group": "C2/m", "property": "magnetocrystalline anisotropy and orbital moments", "method": {"name": "r²SCAN with spin–orbit coupling, in the projected form, by second variation", "program": "dft", "known_error": "Our tests hardly cover such a crystal, and so don't give its error. r²SCAN has no unique form for spins that can tilt. On 60 random magnets with small cells, in the DFT code but with older PAW data and coarser k-meshes, the spin–orbit part in its multicollinear form, which we trust less, differed from the projected form's by a median of 21%, and had the other sign for 6. In the projected form, second variation came within 10% of self-consistent runs for 56 of the 58 of those that had both."}, "notes": ["With so heavy an element, second variation can be a third off a self-consistent result.", "The anisotropy is for 0 K, and includes the dipolar energy. We haven't tested the orbital moments against measurements.", "An element's sites are numbered as they come in the structure.", "The remaining notes are on the crystal's structure and ground state.", "r²SCAN can choose the wrong magnetic order, or give one to a crystal that really has none."], "caution": "Some of these results are doubtful; see the notes after them.", "values": {"anisotropy_constant_MJ_per_m3": 0.43, "anisotropy_energy_meV_per_magnetic_atom": 0.23, "easy_axis": "[−0.73 0.15 1]", "hard_axis": "[0.02 1 −0.01]", "direction_is_clear_of_the_known_error": null, "orbital_moments_μB": {"spins along [−0.73 0.15 1]": {"Fe": 0.036}, "spins along [0.64 −0.07 1]": {"Fe": 0.045}}}, "structure": {"cell": {"a": 11.041, "b": 4.203, "c": 7.456, "beta": 99.78}, "sites": [["Fe", "4i", 0.0372, 0, 0.1523], ["Ac", "4i", 0.3234, 0, 0.2234], ["N", "4i", 0.1014, 0, 0.376], ["N", "4i", 0.128, 0, 0.9653], ["N", "4i", 0.1538, 0, 0.5306]], "relaxed_in": "r²SCAN", "starting_structure": "a calculated one from the Alexandria database"}, "ground_state": {"method": "r²SCAN", "program": "dft", "energy_above_hull_meV_per_atom": 163, "magnetic_order": "antiferromagnetic"}, "notes_on_the_results": {"notes": ["In the calculated order, spins are opposed in all of the Fe–Fe pairs at 2.28 Å. The real crystal's pattern can be another.", "These values may be far off, even in sign, since it is an insulator whose Fe has 4 of one spin's d orbitals, and 1 of the other's, over 80% full.", "Spin–orbit coupling is added to the collinear state by second variation. In r²SCAN the spin moments within atomic spheres are Fe ±1.75, N1 ±0.09, N3 ±0.16 μB. Without spin–orbit coupling, and on a rough k-mesh, the gap is about 1.2 eV.", "The easiest direction comes out as [−0.73 0.15 1]. Spins along [0.64 −0.07 1] cost 0.231 meV per magnetic atom more, and along [0.02 1 −0.01], the hardest, 0.460. The barrier between the first two is K = 0.43 MJ/m³. In our tests on insulators semilocal functionals have missed by as much as this K, so which direction is easiest is in some doubt. The order has less symmetry than the crystal, and this is for the domain whose spins are reversed by the shortest step along [110] and kept by that along [1 −1 0].", "In meV per magnetic atom, the energy along [0.64 −0.07 1] less that along [−0.73 0.15 1] is made of +0.207 from spin–orbit coupling in second variation and +0.024 from the dipolar fields between the atoms (without a sample's shape). Half the change in each element's spin–orbit energy is Fe +0.140, Ac +0.066, N −0.006. That splits what two elements cause together equally between them, and would add up to the first part if second order were exact.", "Orbital moments are means over a site's atoms, projected on orthogonalised (Löwdin) atomic orbitals, in second variation, and positive where parallel to the atom's spin.", "The dipolar part is summed over the spin density of the run without spin–orbit coupling. It leaves out each atom's field on itself, taking an atom to be all the points that lie nearest to it. With touching spheres as the atoms, it would be +0.034 meV per magnetic atom, in place of +0.024.", "In its projected form, r²SCAN sees the spin density only along the direction that is being tested, so a tilt of the spins away from that direction has no exchange field.", "The finest k-mesh has 256 points, with a smearing of 0.05 eV. The directions are compared by their free energies at that smearing. The PAW data and the cutoff, of 561 eV, are the defaults of the DFT code.", "The remaining notes are on the crystal's structure and ground state.", "In its magnetic order, a distortion strains the crystal by up to 1.0% and shifts atoms by up to 0.03 Å, which is averaged out in the structure that is given.", "Without a U, the gap in r²SCAN of a compound with moments on an open d shell can be several times too narrow."]}, "run_times": {"this_property": ["r²SCAN single point (20 atoms, 32 k-points, spin-polarised): 49 s on 4 vCPUs (Intel Xeon).", "NumPy and SciPy, dipolar sum over the spin density: 21 s on 4 vCPUs (Intel Xeon).", "r²SCAN single point with force-theorem magnetic anisotropy, continued from the converged state, 2 runs (20 atoms, 32 k-points, spin-polarised): 3.4 min and 13 min (256-point k-mesh for the non-self-consistent bands) on 4 vCPUs (Intel Xeon).", "Together these used 71 vCPU-minutes."]}}